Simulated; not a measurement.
{"formula": "FrMgVF6", "space_group": "Imma", "property": "altermagnetism and spin splitting", "method": {"name": "r²SCAN+U (U = 1 eV on V)", "program": "dft", "known_error": "Its classing of a given order agreed with a second analysis for all 137 antiferromagnets in our tests, and r²SCAN overstated the largest splitting by 40% in the one metal that we set against photoemission (Yang et al., arXiv:2405.12575)."}, "notes": ["These values belong to the calculated collinear order, which may well not be the real one, and another order would have others.", "The remaining notes are on the crystal's structure and ground state.", "Nearly all the compounds of Fr from which the hull is built are copies of like elements' compounds, so a missing competing phase is likelier than usual.", "In our tests on five chlorides and bromides, the gap in r²SCAN with a U was up to 1.5 eV too narrow. We have tested no fluoride, whose gap may be several eV too narrow.", "r²SCAN+U can choose the wrong magnetic order, or give one to a crystal that really has none."], "caution": "Some of these results are doubtful; see the notes after them.", "values": {"is_altermagnet": true, "largest_spin_moment_within_a_sphere_μB": 1.52, "wave_type": "d", "mean_splitting_in_the_top_1_eV_of_filled_states_eV": 0.001, "mean_splitting_in_the_bottom_1_eV_of_empty_states_eV": 0.002, "largest_splitting_in_those_filled_states_eV": 0.007, "is_clearly_below_other_sorts_of_order": false, "best_other_order_less_best_altermagnet_meV_per_magnetic_atom": 0.0}, "structure": {"cell": {"a": 7.281, "b": 7.449, "c": 10.361}, "sites": [["Fr", "4e", 0, 0.25, 0.6175], ["Mg", "4c", 0.25, 0.25, 0.25], ["V", "4a", 0, 0, 0], ["F", "4e", 0, 0.25, 0.3155], ["F", "4e", 0, 0.25, 0.9304], ["F", "16j", 0.1876, 0.0577, 0.1225]], "relaxed_in": "r²SCAN+U (U = 1 eV on V)", "starting_structure": "a guess, made by putting other elements into another crystal's structure, with its cell estimated from like compounds, by learned potentials and a fit to DFT's volumes"}, "ground_state": {"method": "r²SCAN+U", "program": "dft", "energy_above_hull_meV_per_atom": 0, "magnetic_order": "antiferromagnetic"}, "notes_on_the_results": {"notes": ["In the calculated order, spins are opposed in all of the V–V pairs at 3.72 Å. The real crystal's pattern can be another.", "It is an altermagnet, of d-wave type. No translation or inversion takes one spin's atoms to the other's, but a twofold rotation does. So the two spins' bands are split, with a sign that changes across two surfaces through Γ. Of the orders that were searched, the best that isn't an altermagnet lies within 0.5 meV per V of it, which is too close to rank. That compares the best order of each sort on the structure and k-points of the search's rougher runs, and so leaves out what each gains by relaxing. An order that alternates from cell to cell is no altermagnet. For each of the 4 distinct ways to double the cell, the one that is most like this order was also run, with no atom moved from this order's own relaxed structure. The lowest of those, which alternates across the (101) planes, lies within 0.5 meV per V of it, which is too close to rank. The energy that is given for the best other order counts the lowest of the doubled cells too.", "The splittings leave out spin–orbit coupling, and are between each band and the same band of the other spin at its k-point. A mean splitting is over a mesh of 251 k-points that is skewed to keep off the planes where symmetry allows no splitting. The largest splitting found in the top 1 eV of the filled states is 0.007 eV, between −0.04 and −0.03 eV from the valence top, at the zone-boundary point k = (0, 0.5, 0.5). Bands are paired in order of energy, which understates a splitting where they cross. Here k is in the reciprocal axes of the conventional cell."]}, "run_times": {"this_property": ["r²SCAN+U single point with band energies (18 atoms, 5×5×5 k-mesh, bands at 125 k-points, spin-polarised): 55 s on 16 vCPUs (Intel Xeon).", "r²SCAN+U single point, 5 runs (spin-polarised): from 21 s (18 atoms, 4×4×4 k-mesh) to 65 s (36 atoms, 32 k-points) on 16 vCPUs, summing to 3.3 min.", "Together these used 67 vCPU-minutes."]}}